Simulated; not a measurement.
{"formula": "LaMg3Si2", "space_group": "C2/m", "property": "electric field gradients and quadrupole couplings", "method": {"name": "r²SCAN", "program": "dft", "known_error": "In our tests on 74 crystals, 83 quadrupole couplings of various elements lay typically 10% from the measured ones, and within 25% four times in five, though small ones can be far off."}, "notes": ["The gradients are for atoms at rest. Vzz is the tensor's principal value of largest size. A coupling is the size of eQVzz/h, for the isotope's tabulated quadrupole moment Q (Stone, IAEA, INDC(NDS)-0833, 2021). A site's number counts its element's sites in the structure's order."], "caution": "Some of these results are doubtful; see the notes after them.", "structure": {"cell": {"a": 17.764, "b": 4.291, "c": 10.671, "beta": 104.08}, "sites": [["La", "2a", 0, 0, 0], ["La", "4i", 0.1525, 0, 0.701], ["Mg", "2d", 0, 0.5, 0.5], ["Mg", "4i", 0.0418, 0, 0.3462], ["Mg", "4i", 0.213, 0, 0.3982], ["Mg", "4i", 0.3231, 0, 0.0231], ["Mg", "4i", 0.3778, 0, 0.7837], ["Si", "4i", 0.1992, 0, 0.1412], ["Si", "4i", 0.357, 0, 0.5253], ["Si", "4i", 0.4614, 0, 0.2045]], "relaxed_in": "r²SCAN", "starting_structure": "a calculated one from the Alexandria database"}, "values": {"sites": {"La1": {"Vzz_1e21_V_per_m2": 6.93, "asymmetry": 0.05, "Vzz_axis": "towards a neighbouring Si", "isotope": "139La", "quadrupole_coupling_size_MHz": 34.5, "highest_NQR_line_MHz": 7.4}, "La2": {"Vzz_1e21_V_per_m2": -6.17, "asymmetry": 0.5, "Vzz_axis": "along b", "isotope": "139La", "quadrupole_coupling_size_MHz": 30.7, "highest_NQR_line_MHz": 6.42}, "Mg1": {"Vzz_1e21_V_per_m2": -1.5, "asymmetry": 0.58, "isotope": "25Mg", "quadrupole_coupling_size_MHz": 7.2, "highest_NQR_line_MHz": 2.04}, "Mg2": {"Vzz_1e21_V_per_m2": 0.57, "asymmetry": 0.02, "isotope": "25Mg", "quadrupole_coupling_size_MHz": 2.74, "highest_NQR_line_MHz": 0.821}, "Mg3": {"Vzz_1e21_V_per_m2": -0.54, "asymmetry": 0.65, "isotope": "25Mg", "quadrupole_coupling_size_MHz": 2.59, "highest_NQR_line_MHz": 0.726}, "Mg4": {"Vzz_1e21_V_per_m2": -0.41, "asymmetry": 0.96, "isotope": "25Mg", "quadrupole_coupling_size_MHz": 1.99, "highest_NQR_line_MHz": 0.53}, "Mg5": {"Vzz_1e21_V_per_m2": -0.41, "asymmetry": 0.1, "isotope": "25Mg", "quadrupole_coupling_size_MHz": 1.98, "highest_NQR_line_MHz": 0.593}, "Si1": {"Vzz_1e21_V_per_m2": 1.59, "asymmetry": 0.25}, "Si2": {"Vzz_1e21_V_per_m2": -0.69, "asymmetry": 0.32}, "Si3": {"Vzz_1e21_V_per_m2": 1.56, "asymmetry": 0.57}}}, "ground_state": {"method": "r²SCAN", "program": "dft", "energy_above_hull_meV_per_atom": 47, "magnetic_order": "none"}, "notes_on_the_results": {"notes": ["At Mg1, Mg2, Mg3, Mg4, Mg5, Si1, Si2 and Si3, a coarser mesh of k-points may change the gradient by up to a quarter, or by 0.04 × 10²¹ V/m² where it is small.", "Where the asymmetry is near 1, Vzz's sign and axis say little."]}, "run_times": {"this_property": ["r²SCAN single point with electric field gradients, 2 runs (18 atoms): 20 s (240 k-points) and 28 s (480 k-points) on 16 vCPUs (AMD EPYC)."]}}